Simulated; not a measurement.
{"series": "Responses to fields and strains: HfO2 with 4 X on cation sites and 4 Nb on cation sites, in a cell of 32 formula units, stress-free", "what_changes": "the element X", "about": "These values are gathered from the members' own records, and the series may have further members that aren't given here. A pair of members is compared in the methods that have both. The methods disagree on it if two put it in opposite orders, each by more than any stated margin, and it's otherwise too close to tell if one is within that margin. Signs are counted likewise. A percentage is null where the mean size is within the margin. Agreement between methods doesn't show that they're right.", "quantities": [{"quantity": "the polar phase's mean static permittivity", "methods_and_checks": ["DFT, for one domain at 0 K, from structures that the learned potential PET-MAD proposed. Each functional has its own relaxations. Against measurements, the static permittivity of stress-free cells in r²SCAN+rVV10 had errors of −31 to +145% (8 values) in HfO2 and its alloys and −11 to +27% (6 values) in ZrO2 and its alloys."], "members": [{"member": "Al", "r²SCAN+rVV10": 24.5, "PBEsol": 25.5, "LDA": 23.5}, {"member": "Ga", "r²SCAN+rVV10": 24.8, "r²SCAN": 28.9, "PBEsol": 26.2, "LDA": 24.1}, {"member": "In", "r²SCAN+rVV10": 22.9, "r²SCAN": 23.9, "PBEsol": 24.6, "LDA": 23.0, "HSE06": 23.5}, {"member": "Sc", "r²SCAN+rVV10": 23.1, "r²SCAN": 24.1, "PBEsol": 24.7, "LDA": 23.0, "HSE06": 23.3}, {"member": "Y", "r²SCAN+rVV10": 23.6, "r²SCAN": 24.7, "PBEsol": 25.0, "LDA": 23.4, "HSE06": 24.1}, {"member": "La", "r²SCAN+rVV10": 27.8, "PBEsol": 30.7, "LDA": 27.2}, {"member": "Gd", "r²SCAN+rVV10": 24.3, "r²SCAN": 25.5, "PBEsol": 25.7, "LDA": 23.9, "HSE06": 25.4}, {"member": "Lu", "r²SCAN+rVV10": 22.9, "r²SCAN": 23.9, "PBEsol": 24.4, "LDA": 22.8, "HSE06": 23.4}], "agreement": {"margin": 0.3, "all methods": {"on_each_member's_sign": {"agree": 8, "disagree": 0}, "on_each_pair's_order": {"agree": 20, "disagree": 0, "too_close_to_tell": 8}}, "PBEsol against r²SCAN+rVV10": {"on_each_member's_sign": {"agree": 8, "disagree": 0}, "on_each_pair's_order": {"agree": 22, "disagree": 0, "too_close_to_tell": 6}, "mean_difference": 1.61, "mean_absolute_difference_as_percent_of_the_mean_size": 6.7, "mean_absolute_difference_in_changes_between_members_as_percent_of_their_mean_size": 31.8}, "LDA against r²SCAN+rVV10": {"on_each_member's_sign": {"agree": 8, "disagree": 0}, "on_each_pair's_order": {"agree": 21, "disagree": 0, "too_close_to_tell": 7}, "mean_difference": -0.375, "mean_absolute_difference_as_percent_of_the_mean_size": 1.7, "mean_absolute_difference_in_changes_between_members_as_percent_of_their_mean_size": 25.5}, "r²SCAN against r²SCAN+rVV10": {"on_each_member's_sign": {"agree": 6, "disagree": 0}, "on_each_pair's_order": {"agree": 12, "disagree": 0, "too_close_to_tell": 3}, "mean_difference": 1.57, "mean_absolute_difference_as_percent_of_the_mean_size": 6.6, "mean_absolute_difference_in_changes_between_members_as_percent_of_their_mean_size": 114.1}, "HSE06 against r²SCAN+rVV10": {"on_each_member's_sign": {"agree": 5, "disagree": 0}, "on_each_pair's_order": {"agree": 7, "disagree": 0, "too_close_to_tell": 3}, "mean_difference": 0.58, "mean_absolute_difference_as_percent_of_the_mean_size": 2.5, "mean_absolute_difference_in_changes_between_members_as_percent_of_their_mean_size": 54.3}}}, {"quantity": "the polar phase's e33, in C/m²", "methods_and_checks": ["DFT, for one domain at 0 K, from structures that the learned potential PET-MAD proposed. Each functional has its own relaxations. Signs are for an axis along the polarisation, as counted from the fluorite structure. This quantity wasn't checked against measurements in HfO2 or ZrO2."], "members": [{"member": "Al", "r²SCAN+rVV10": -2.09, "PBEsol": -2.0, "LDA": -1.56}, {"member": "Ga", "r²SCAN+rVV10": -1.86, "r²SCAN": -2.84, "PBEsol": -1.75, "LDA": -1.72}, {"member": "In", "r²SCAN+rVV10": -1.58, "r²SCAN": -1.57, "PBEsol": -1.55, "LDA": -1.62, "HSE06": -1.71}, {"member": "Sc", "r²SCAN+rVV10": -1.42, "r²SCAN": -1.36, "PBEsol": -1.36, "LDA": -1.46, "HSE06": -1.43}, {"member": "Y", "r²SCAN+rVV10": -1.64, "r²SCAN": -1.58, "PBEsol": -1.53, "LDA": -1.65, "HSE06": -1.66}, {"member": "La", "r²SCAN+rVV10": -3.06, "PBEsol": -3.31, "LDA": -2.71}, {"member": "Gd", "r²SCAN+rVV10": -1.84, "r²SCAN": -1.8, "PBEsol": -1.7, "LDA": -1.81, "HSE06": -2.02}, {"member": "Lu", "r²SCAN+rVV10": -1.47, "r²SCAN": -1.39, "PBEsol": -1.39, "LDA": -1.5, "HSE06": -1.48}], "agreement": {"margin": 0.015, "all methods": {"on_each_member's_sign": {"agree": 8, "disagree": 0}, "on_each_pair's_order": {"agree": 22, "disagree": 6}}, "PBEsol against r²SCAN+rVV10": {"on_each_member's_sign": {"agree": 8, "disagree": 0}, "on_each_pair's_order": {"agree": 27, "disagree": 1}, "mean_difference": 0.0462, "mean_absolute_difference_as_percent_of_the_mean_size": 5.8, "mean_absolute_difference_in_changes_between_members_as_percent_of_their_mean_size": 21.1}, "LDA against r²SCAN+rVV10": {"on_each_member's_sign": {"agree": 8, "disagree": 0}, "on_each_pair's_order": {"agree": 23, "disagree": 5}, "mean_difference": 0.116, "mean_absolute_difference_as_percent_of_the_mean_size": 7.8, "mean_absolute_difference_in_changes_between_members_as_percent_of_their_mean_size": 41.5}, "r²SCAN against r²SCAN+rVV10": {"on_each_member's_sign": {"agree": 6, "disagree": 0}, "on_each_pair's_order": {"agree": 14, "disagree": 0, "too_close_to_tell": 1}, "mean_difference": -0.122, "mean_absolute_difference_as_percent_of_the_mean_size": 12.5, "mean_absolute_difference_in_changes_between_members_as_percent_of_their_mean_size": 162.3}, "HSE06 against r²SCAN+rVV10": {"on_each_member's_sign": {"agree": 5, "disagree": 0}, "on_each_pair's_order": {"agree": 9, "disagree": 1}, "mean_difference": -0.07, "mean_absolute_difference_as_percent_of_the_mean_size": 4.4, "mean_absolute_difference_in_changes_between_members_as_percent_of_their_mean_size": 45.5}}}, {"quantity": "the polar phase's d33 with its plane clamped, in pm/V", "methods_and_checks": ["DFT, for one domain at 0 K, from structures that the learned potential PET-MAD proposed. Each functional has its own relaxations. Signs are for an axis along the polarisation, as counted from the fluorite structure. This quantity wasn't checked against measurements in HfO2 or ZrO2."], "members": [{"member": "Al", "note": "Its own record lists a doubt. The polar phase's softest strain has a modulus of 35 GPa in r²SCAN+rVV10, 31 GPa in PBEsol and 65 GPa in LDA, so the constants d that involve it are uncertain.", "r²SCAN+rVV10": -6.58, "PBEsol": -7.0, "LDA": -4.14}, {"member": "Ga", "note": "Its own record lists a doubt. The polar phase's softest strain has a modulus of 64 GPa in r²SCAN+rVV10, 36 GPa in r²SCAN, 60 GPa in PBEsol and 72 GPa in LDA, so the constants d that involve it are uncertain.", "r²SCAN+rVV10": -4.87, "r²SCAN": -8.35, "PBEsol": -4.78, "LDA": -4.43}, {"member": "In", "r²SCAN+rVV10": -4.15, "r²SCAN": -4.12, "PBEsol": -4.26, "LDA": -4.27, "HSE06": -4.51}, {"member": "Sc", "r²SCAN+rVV10": -3.62, "r²SCAN": -3.46, "PBEsol": -3.63, "LDA": -3.76, "HSE06": -3.63}, {"member": "Y", "r²SCAN+rVV10": -4.41, "r²SCAN": -4.23, "PBEsol": -4.26, "LDA": -4.45, "HSE06": -4.44}, {"member": "La", "r²SCAN+rVV10": -10.23, "PBEsol": -11.57, "LDA": -8.74}, {"member": "Gd", "r²SCAN+rVV10": -5.12, "r²SCAN": -4.98, "PBEsol": -4.85, "LDA": -5.02, "HSE06": -5.7}, {"member": "Lu", "r²SCAN+rVV10": -3.86, "r²SCAN": -3.65, "PBEsol": -3.79, "LDA": -3.95, "HSE06": -3.87}], "agreement": {"margin": 0.05, "all methods": {"on_each_member's_sign": {"agree": 8, "disagree": 0}, "on_each_pair's_order": {"agree": 21, "disagree": 6, "too_close_to_tell": 1}}, "PBEsol against r²SCAN+rVV10": {"on_each_member's_sign": {"agree": 8, "disagree": 0}, "on_each_pair's_order": {"agree": 27, "disagree": 0, "too_close_to_tell": 1}, "mean_difference": -0.162, "mean_absolute_difference_as_percent_of_the_mean_size": 5.7, "mean_absolute_difference_in_changes_between_members_as_percent_of_their_mean_size": 23.4}, "LDA against r²SCAN+rVV10": {"on_each_member's_sign": {"agree": 8, "disagree": 0}, "on_each_pair's_order": {"agree": 23, "disagree": 4, "too_close_to_tell": 1}, "mean_difference": 0.51, "mean_absolute_difference_as_percent_of_the_mean_size": 11.3, "mean_absolute_difference_in_changes_between_members_as_percent_of_their_mean_size": 44.0}, "r²SCAN against r²SCAN+rVV10": {"on_each_member's_sign": {"agree": 6, "disagree": 0}, "on_each_pair's_order": {"agree": 14, "disagree": 1}, "mean_difference": -0.46, "mean_absolute_difference_as_percent_of_the_mean_size": 16.1, "mean_absolute_difference_in_changes_between_members_as_percent_of_their_mean_size": 175.3}, "HSE06 against r²SCAN+rVV10": {"on_each_member's_sign": {"agree": 5, "disagree": 0}, "on_each_pair's_order": {"agree": 9, "disagree": 1}, "mean_difference": -0.198, "mean_absolute_difference_as_percent_of_the_mean_size": 4.7, "mean_absolute_difference_in_changes_between_members_as_percent_of_their_mean_size": 42.0}}}, {"quantity": "the tetragonal phase's mean static permittivity", "methods_and_checks": ["DFT, for one domain at 0 K, from structures that the learned potential PET-MAD proposed. Each functional has its own relaxations. Against measurements, the static permittivity of stress-free cells in r²SCAN+rVV10 had errors of −31 to +145% (8 values) in HfO2 and its alloys and −11 to +27% (6 values) in ZrO2 and its alloys."], "members": [{"member": "Al", "note": "No value in r²SCAN+rVV10. It relaxed to a structure nearer to the polar phase."}, {"member": "Ga", "note": "In every method the tetragonal cell has distorted with the cell's own period, and only 33 to 46% of the Hf and Zr that could have eight bonds keep them. That can halve its permittivity. In r²SCAN+rVV10 the tetragonal cell would deform if it were wholly free, so its permittivity is only that of a held cell. The other methods weren't tested for that. The tetragonal phase's ions don't respond linearly to fields of ±1 MV/cm in r²SCAN+rVV10, so its linear values may hold only for much smaller ones.", "PBEsol": 49.4, "LDA": 43.1, "HSE06": 36.5}, {"member": "In", "note": "In every method the tetragonal cell has distorted with the cell's own period, and only 46 to 58% of the Hf and Zr that could have eight bonds keep them. That can halve its permittivity.", "r²SCAN+rVV10": 43.3, "r²SCAN": 44.8, "PBEsol": 52.0, "LDA": 46.0}, {"member": "Sc", "note": "In every method the tetragonal cell has distorted with the cell's own period, and only 54 to 79% of the Hf and Zr that could have eight bonds keep them. That can halve its permittivity.", "r²SCAN+rVV10": 42.8, "r²SCAN": 50.8, "PBEsol": 44.8, "LDA": 45.9, "HSE06": 48.8}, {"member": "Y", "note": "In r²SCAN+rVV10, r²SCAN, PBEsol and HSE06 the tetragonal cell has distorted with the cell's own period, and only 79% of the Hf and Zr that could have eight bonds keep them. That can halve its permittivity.", "r²SCAN+rVV10": 37.0, "r²SCAN": 39.2, "PBEsol": 40.1, "LDA": 35.4, "HSE06": 36.4}, {"member": "La", "note": "In every method the tetragonal cell has distorted with the cell's own period, and only 33 to 71% of the Hf and Zr that could have eight bonds keep them. That can halve its permittivity.", "r²SCAN+rVV10": 40.8, "r²SCAN": 29.2, "PBEsol": 42.3, "LDA": 35.9, "HSE06": 28.3}, {"member": "Gd", "note": "In every method the tetragonal cell has distorted with the cell's own period, and only 71 to 79% of the Hf and Zr that could have eight bonds keep them. That can halve its permittivity.", "r²SCAN+rVV10": 37.5, "r²SCAN": 39.3, "PBEsol": 40.7, "LDA": 35.3, "HSE06": 36.9}, {"member": "Lu", "note": "In r²SCAN and HSE06 the tetragonal cell has distorted with the cell's own period, and only 79% of the Hf and Zr that could have eight bonds keep them. That can halve its permittivity. The other methods are in a less distorted form.", "r²SCAN+rVV10": 38.9, "r²SCAN": 41.1, "PBEsol": 42.1, "LDA": 38.0, "HSE06": 37.0}]}, {"quantity": "the monoclinic phase's mean static permittivity", "methods_and_checks": ["DFT, for one domain at 0 K, from structures that the learned potential PET-MAD proposed. Each functional has its own relaxations. Against measurements, the static permittivity of stress-free cells in r²SCAN+rVV10 had errors of −31 to +145% (8 values) in HfO2 and its alloys and −11 to +27% (6 values) in ZrO2 and its alloys."], "members": [{"member": "Al", "r²SCAN+rVV10": 19.1, "r²SCAN": 19.8, "PBEsol": 20.1, "LDA": 19.0, "HSE06": 18.8}, {"member": "Ga", "r²SCAN+rVV10": 19.6, "r²SCAN": 20.1, "PBEsol": 20.8, "LDA": 19.7, "HSE06": 19.4}, {"member": "In", "r²SCAN+rVV10": 19.0, "r²SCAN": 19.4, "PBEsol": 20.1, "LDA": 19.1, "HSE06": 18.9}, {"member": "Sc", "r²SCAN+rVV10": 19.0, "r²SCAN": 19.4, "PBEsol": 20.1, "LDA": 19.1, "HSE06": 18.7}, {"member": "Y", "r²SCAN+rVV10": 19.2, "r²SCAN": 19.6, "PBEsol": 20.1, "LDA": 19.1, "HSE06": 18.9}, {"member": "La", "r²SCAN+rVV10": 21.5, "r²SCAN": 22.2, "PBEsol": 22.0, "LDA": 20.8, "HSE06": 21.6}, {"member": "Gd", "r²SCAN+rVV10": 19.6, "r²SCAN": 20.0, "PBEsol": 20.5, "LDA": 19.4, "HSE06": 19.3}, {"member": "Lu", "r²SCAN+rVV10": 18.9, "r²SCAN": 19.3, "PBEsol": 19.9, "LDA": 18.9, "HSE06": 18.6}], "agreement": {"margin": 0.2, "all methods": {"on_each_member's_sign": {"agree": 8, "disagree": 0}, "on_each_pair's_order": {"agree": 16, "disagree": 0, "too_close_to_tell": 12}}, "r²SCAN against r²SCAN+rVV10": {"on_each_member's_sign": {"agree": 8, "disagree": 0}, "on_each_pair's_order": {"agree": 17, "disagree": 0, "too_close_to_tell": 11}, "mean_difference": 0.487, "mean_absolute_difference_as_percent_of_the_mean_size": 2.5, "mean_absolute_difference_in_changes_between_members_as_percent_of_their_mean_size": 16.9}, "PBEsol against r²SCAN+rVV10": {"on_each_member's_sign": {"agree": 8, "disagree": 0}, "on_each_pair's_order": {"agree": 17, "disagree": 0, "too_close_to_tell": 11}, "mean_difference": 0.963, "mean_absolute_difference_as_percent_of_the_mean_size": 4.9, "mean_absolute_difference_in_changes_between_members_as_percent_of_their_mean_size": 28.1}, "LDA against r²SCAN+rVV10": {"on_each_member's_sign": {"agree": 8, "disagree": 0}, "on_each_pair's_order": {"agree": 17, "disagree": 0, "too_close_to_tell": 11}, "mean_difference": -0.1, "mean_absolute_difference_as_percent_of_the_mean_size": 0.9, "mean_absolute_difference_in_changes_between_members_as_percent_of_their_mean_size": 33.8}, "HSE06 against r²SCAN+rVV10": {"on_each_member's_sign": {"agree": 8, "disagree": 0}, "on_each_pair's_order": {"agree": 18, "disagree": 0, "too_close_to_tell": 10}, "mean_difference": -0.213, "mean_absolute_difference_as_percent_of_the_mean_size": 1.2, "mean_absolute_difference_in_changes_between_members_as_percent_of_their_mean_size": 17.7}}}]}